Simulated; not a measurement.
{"formula": "Tl3Sr2PaTe6", "space_group": "C2/m", "property": "band gap", "method": {"name": "HSE06, without phonons or spin–orbit coupling, but for the values that name the coupling", "program": "dft", "known_error": "In our three tests on gaps that end in an empty f level, HSE06 without spin–orbit coupling lay 0 to 1.1 eV above the measured optical gap."}, "notes": ["The change that spin–orbit coupling makes to the gap is from HSE06 made self-consistent with it.", "Coordinates of k are in the reciprocal axes of the conventional cell.", "The remaining notes are on the crystal's structure and ground state.", "Few compounds of Pa have been made, so a missing competing phase is likelier than usual."], "structure": {"cell": {"a": 8.018, "b": 13.79, "c": 8.397, "beta": 108.25}, "sites": [["Tl", "2a", 0, 0, 0], ["Tl", "4g", 0, 0.3286, 0], ["Sr", "4h", 0, 0.1652, 0.5], ["Pa", "2d", 0, 0.5, 0.5], ["Te", "4i", 0.2724, 0, 0.7301], ["Te", "8j", 0.2264, 0.3472, 0.7214]], "relaxed_in": "r²SCAN+rVV10", "starting_structure": "a calculated one from the Alexandria database"}, "values": {"band_gap_eV": 1.54, "gap_type": "indirect", "valence_top_at": "zone-boundary point k = (0, 0, 0.5)", "conduction_bottom_at": "zone-boundary point k = (0.5, 0.5, −0.5)", "least_direct_gap_eV": 1.66, "least_direct_gap_at": "zone-boundary point k = (0, 0, 0.5)", "band_gap_with_spin_orbit_eV": 1.39, "least_direct_gap_with_spin_orbit_eV": 1.56}, "ground_state": {"method": "r²SCAN+rVV10", "program": "dft", "energy_above_hull_meV_per_atom": 0, "band_gap_eV": 0.93, "band_gap_with_spin_orbit_eV": 0.8, "magnetic_order": "none"}, "notes_on_the_results": {"notes": ["The coupling changes the ground state's gap by at most a third, and on average narrows its direct gaps by under a third of the least one, so the bands are taken not to be inverted by it."]}, "run_times": {"this_property": ["HSE06 single point with band energies (12 atoms, 36 k-points, bands at 5 k-points): 2.3 min on 32 vCPUs (Intel Xeon).", "HSE06 single point with band energies, 2 runs (12 atoms): 61 s (8 k-points, bands at 5 k-points) and 4.4 min (3×3×3 k-mesh, bands at 7 k-points) on 16 vCPUs (Intel Xeon).", "HSE06+SOC single point with band energies (12 atoms, 3×3×3 k-mesh, bands at 3 k-points): 33 min on 16 vCPUs (Intel Xeon).", "Together these used 12 vCPU-hours."]}}